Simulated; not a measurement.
{"formula": "Ni5Pt6Ga", "space_group": "Immm", "property": "plasma frequency and Fermi velocity", "method": {"name": "r²SCAN", "program": "Our DFT code and BoltzTraP2 26.3.1", "known_error": "In our tests on 28 metals, its plasma frequencies missed the measured ones by 13% in the median and were mostly too high, most of all in the magnets Fe and FeSn, at 1.7 and 2.6 times the measured."}, "notes": ["BoltzTraP2 interpolated the bands from 4246 irreducible k-points. The sums over the Fermi surface are at 300 K, without spin–orbit coupling. The plasma frequency is Drude's, unscreened. All electrons are taken to have one mean free path λ, which isn't calculated. Correlations that make electrons heavier are left out.", "These are the figures of the magnetic order that is given, and can change much with that order.", "The remaining notes are on the crystal's structure and ground state.", "r²SCAN can give a metal moments that are too large, or that the real one lacks, and can choose the wrong order."], "values": {"plasma_frequency_eV": 5.15, "rms_fermi_velocity_1e5_m_per_s": 3.96, "resistivity_times_mean_free_path_1e-16_ohm_m2": 10.1, "lowest_plasma_frequency_eV": 5.01, "highest_plasma_frequency_eV": 5.22, "resistivity_times_mean_free_path_along_best_axis_1e-16_ohm_m2": 9.37, "resistivity_times_mean_free_path_along_worst_axis_1e-16_ohm_m2": 10.6, "spin_polarisation_of_current_percent": 57}, "structure": {"cell": {"a": 3.879, "b": 7.114, "c": 11.605}, "sites": [["Ni", "2a", 0, 0, 0], ["Ni", "4i", 0, 0, 0.3307], ["Ni", "4j", 0.5, 0, 0.1666], ["Pt", "4h", 0, 0.2529, 0.5], ["Pt", "8l", 0, 0.2494, 0.1675], ["Ga", "2d", 0.5, 0, 0.5]], "relaxed_in": "r²SCAN", "starting_structure": "a calculated one from the Alexandria database"}, "ground_state": {"method": "r²SCAN", "program": "our DFT code", "energy_above_hull_meV_per_atom": 7, "magnetic_order": "ferromagnetic"}, "repeats": [{"of": "a sum over the Fermi surface", "report": ["Fermi surface at 300 K, on the structure that our DFT code relaxed, by BoltzTraP2 on VASP's bands in r²SCAN without spin–orbit coupling. The figures below are only a guide, and don't count as a repeat, whether they agree or not.", "The plasma frequency is 5.23 eV along a, 5.20 along b and 5.03 along c, with a root mean square of 5.16. The root-mean-square velocity is 3.99 × 10⁵ m/s.", "With one mean free path for all electrons, the resistivity times that path is 9.41 × 10⁻¹⁶ Ω m² along a, 10.4 along c and 10.7 along b, with a harmonic mean of 10.1.", "The mean plasma frequency is 4.58 eV for the majority spin and 2.38 eV for the minority spin, which add in squares. In this sum the two have 0.16 and 0.69 states per eV and atom, with root-mean-square velocities of 8.18 and 2.04 × 10⁵ m/s. With one relaxation time, the current's spin polarisation is 57%, in favour of the majority spin.", "Each run chooses its own uniform k-mesh, which here has 31,104 points, so part of any difference from another run may be the mesh's.", "VASP's plasma frequency is 5.03, 5.20 and 5.23 eV in its principal directions. These figures fail this tool's usual check of the slopes at some points, where the interpolated ones are about 8% too shallow."], "run_times": {"this_calculation": ["BoltzTraP2, band interpolation and Boltzmann transport, 4 runs (12 atoms): from 29 s (19 bands, 93 irreducible k-points) to 77 s (20 bands, 1,513 irreducible k-points) on 4 vCPUs, summing to 3.0 min.", "BoltzTraP2, band interpolation and Boltzmann transport (12 atoms, 20 bands, 4,246 irreducible k-points): 86 s on 32 vCPUs (AMD EPYC)."]}}], "notes_on_the_results": {"notes": ["The plasma frequency is 5.22 eV along a, 5.21 along b and 5.01 along c, with a root mean square of 5.15.", "The resistivity times λ is 9.37 × 10⁻¹⁶ Ω m² along a, 10.4 along c and 10.6 along b, with a harmonic mean of 10.1.", "The mean plasma frequency is 4.57 eV for the majority spin and 2.38 eV for the minority spin, which add in squares. In these sums the two spins have 0.16 and 0.70 states per eV and atom, with root-mean-square velocities of 8.15 and 2.02 × 10⁵ m/s. With one relaxation time, the current's spin polarisation is 57%, in favour of the majority spin."]}, "run_times": {"this_property": ["Our DFT code, r²SCAN single point with band energies, 24 runs (12 atoms, 540 k-points, spin-polarised): from 29 s to 1.8 min (both of those: bands at 354 k-points) on 16 vCPUs, summing to 27 min.", "BoltzTraP2, band interpolation and Boltzmann transport, 4 runs (12 atoms, 19 bands): from 36 s (93 irreducible k-points) to 50 s (1,513 irreducible k-points) on 4 vCPUs (Intel Xeon), summing to 2.8 min.", "BoltzTraP2, band interpolation and Boltzmann transport (12 atoms, 19 bands, 4,246 irreducible k-points): 1.8 min on 32 vCPUs (Intel Xeon).", "Together these used 8.3 vCPU-hours."]}}